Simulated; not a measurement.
{"formula": "VPt", "space_group": "Pmma", "property": "phonon spectrum", "method": {"name": "harmonic phonons by finite displacements in r²SCAN", "program": "The DFT code for the forces and phonopy 4.13 for the interpolation, with our own scripts for the force constants and sums", "known_error": "In our tests on crystals that r²SCAN makes magnetic metals, the highest optical frequency at Γ, without any longitudinal shift, was typically 4% from the measured one and at worst 19% (12 crystals), but it gave a stable ferromagnet (hcp Co) a large imaginary mode in two programs."}, "notes": ["The force constants are from frozen waves at 10 distinct wavevectors, on a superlattice that is at least 8 Å across.", "The electrons are smeared by 0.15 eV, which weakens any anomaly that comes from the Fermi surface.", "On a superlattice under 10 Å across the displacements may be off by 5% or more, since it has few of the long waves on which they rest.", "The sums over the modes are given whether or not the crystal survives to each temperature, and leave out anharmonicity, thermal expansion, the electrons' part and the spins' part.", "The k-points can move a metal's low modes far: in our tests a denser mesh raised one by half in one metal, and made a large imaginary one real in another.", "The spectrum is that of this magnetic state, and weak moments that the real metal lacks could hide an instability.", "An instability that the Fermi surface causes between the calculated wavevectors could be missed, as could a weak one to a uniform strain.", "The Debye temperature is that of a Debye spectrum with the same mean frequency, and can lie far from the usual one, which rests on the sound waves.", "The dispersion's lines are in the reciprocal axes of the conventional cell, and run from Γ up to the wave that doubles the primitive cell. A point with * is interpolated, which is least sure for the lowest branches, and can make a real mode imaginary. On a superlattice under 10 Å across, a low mode with * can be off by half or more, as one was in our test of HfVGe.", "Wavevectors q are in the reciprocal axes of the conventional cell.", "The values leave out spin–orbit coupling.", "The remaining notes are on the crystal's structure and ground state.", "r²SCAN can give a metal moments that are too large, or that the real one lacks, and can choose the wrong order."], "structure": {"cell": {"a": 4.455, "b": 2.699, "c": 4.77}, "sites": [["V", "2e", 0.25, 0, 0.1724], ["Pt", "2f", 0.25, 0.5, 0.6766]], "relaxed_in": "r²SCAN", "starting_structure": "a calculated one from the Materials Project"}, "values": {"has_imaginary_modes": false, "highest_frequency_cm-1": 297, "optical_frequencies_at_gamma_cm-1": [87, 119, 138, 138, 175, 201, 211, 252, 252], "frequencies_at_zone_boundary_cm-1": {"q = (0, 0, 1/2)": [69, 70, 79, 109, 115, 139, 156, 181, 216, 243, 263, 280], "q = (1/2, 0, 0)": [79, 79, 93, 93, 123, 123, 157, 157, 219, 219, 276, 276], "q = (1/2, 0, 1/2)": [90, 90, 95, 95, 144, 144, 174, 174, 224, 224, 297, 297], "q = (0, 1/2, 1/2)": [97, 110, 136, 144, 149, 200, 212, 225, 235, 238, 243, 259], "q = (1/2, 1/2, 1/2)": [98, 98, 140, 140, 183, 183, 202, 202, 231, 231, 262, 262], "q = (0, 1/2, 0)": [104, 104, 143, 145, 197, 201, 215, 230, 230, 257, 259, 268], "q = (1/2, 1/2, 0)": [104, 104, 146, 146, 185, 185, 235, 235, 237, 237, 272, 272]}, "dispersion_cm-1": {"(ζ, 0, 0)": {"ζ = 0": [0, 0, 0, 87, 119, 138, 138, 175, 201, 211, 252, 252], "ζ = 1/8*": [24, 27, 48, 88, 120, 135, 139, 174, 206, 213, 253, 255], "ζ = 1/4*": [47, 52, 84, 89, 122, 128, 143, 170, 213, 216, 258, 265], "ζ = 3/8*": [65, 75, 86, 100, 122, 123, 149, 164, 218, 218, 269, 275], "ζ = 1/2": [79, 79, 93, 93, 123, 123, 157, 157, 219, 219, 276, 276]}, "(0, ζ, 0)": {"ζ = 0": [0, 0, 0, 87, 119, 138, 138, 175, 201, 211, 252, 252], "ζ = 1/8*": [42, 42, 82, 111, 125, 139, 155, 188, 203, 214, 251, 255], "ζ = 1/4*": [75, 78, 136, 139, 150, 154, 190, 208, 216, 220, 252, 261], "ζ = 3/8*": [97, 98, 142, 143, 185, 188, 213, 218, 228, 246, 256, 266], "ζ = 1/2": [104, 104, 143, 145, 197, 201, 215, 230, 230, 257, 259, 268]}, "(0, 0, ζ)": {"ζ = 0": [0, 0, 0, 87, 119, 138, 138, 175, 201, 211, 252, 252], "ζ = 1/8*": [23, 24, 46, 87, 118, 140, 141, 176, 203, 218, 251, 257], "ζ = 1/4*": [44, 46, 83, 85, 115, 141, 148, 178, 208, 236, 248, 267], "ζ = 3/8*": [60, 63, 82, 106, 111, 140, 154, 180, 214, 245, 254, 277], "ζ = 1/2": [69, 70, 79, 109, 115, 139, 156, 181, 216, 243, 263, 280]}}, "density_of_states": {"bin_width_cm-1": 20, "percent_of_modes": [0, 0, 1, 3, 12, 6, 13, 9, 7, 7, 12, 12, 6, 11, 1]}, "mean_frequency_cm-1": 176, "mean_frequency_by_element_cm-1": {"V": 222, "Pt": 130}, "debye_temperature_of_the_mean_frequency_K": 338, "widest_gap_cm-1": 0, "zero_point_energy_meV_per_atom": 32.8, "vibrational_free_energy_meV_per_atom": {"50 K": 32, "100 K": 29, "200 K": 12, "298 K": -16, "600 K": -144, "1000 K": -373}, "vibrational_entropy_J_per_K_mol_atoms": {"50 K": 2.4, "100 K": 9.6, "200 K": 22.6, "298 K": 31.7, "600 K": 48.5, "1000 K": 61.1}, "isochoric_heat_capacity_J_per_K_mol_atoms": {"50 K": 6.0, "100 K": 15.1, "200 K": 21.6, "298 K": 23.3, "600 K": 24.5, "1000 K": 24.8}, "isochoric_specific_heat_at_298_K_J_per_g_K": 0.19, "mean_on_site_force_constant_N_per_m": {"V": 154, "Pt": 214}, "rms_displacement_along_one_axis_at_298_K_Å": {"V": 0.063, "Pt": 0.056}, "rms_displacement_along_one_axis_at_0_K_Å": {"V": 0.04, "Pt": 0.027}, "rms_displacement_by_axis_at_298_K_Å": {"V": {"a": 0.06, "b": 0.069, "c": 0.059}, "Pt": {"a": 0.059, "b": 0.052, "c": 0.058}}}, "ground_state": {"method": "r²SCAN", "program": "dft", "energy_above_hull_meV_per_atom": 0, "magnetic_order": "antiferromagnetic"}, "notes_on_the_results": {"notes": ["The zone's boundary is listed only where a wave doubles the cell. The softest mode there has 87% of its kinetic energy on Pt and 13% on V, and moves the atoms mostly along b. Pt moves furthest.", "The spectrum has no gap wider than 6 cm⁻¹.", "The forces are those of its calculated antiferromagnetic order at 0 K."]}, "run_times": {"this_property": ["r²SCAN single point, 29 runs (spin-polarised): from 28 s (8 atoms, 1,280 k-points) to 15 min (16 atoms, 640 k-points) on 16 vCPUs, summing to 2.4 h.", "phonopy, phonon spectrum and thermal properties from given force constants (4 atoms): 1 s on 4 vCPUs (Intel Xeon).", "phonopy, phonon density of states from given force constants (4 atoms): 2 s on 4 vCPUs (Intel Xeon).", "phonopy, phonon dispersion from given force constants (4 atoms): 1 s on 4 vCPUs (Intel Xeon).", "Together these used 39 vCPU-hours."]}}